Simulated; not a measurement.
{"formula": "YPd3In2", "space_group": "P-3m1", "property": "electric field gradients and quadrupole couplings", "method": {"name": "r²SCAN", "program": "dft", "known_error": "In our tests on 74 crystals, 83 quadrupole couplings of various elements lay typically 10% from the measured ones, and within 25% four times in five, though small ones can be far off."}, "notes": ["Spin–orbit coupling is left out, which can move the gradients at and beside In. In our tests it moved some heavy elements' by next to nothing, and Bi's in Bi₂Se₃ by over half."], "caution": "Some of these results are doubtful; see the notes after them.", "values": {"sites": null}, "structure": {"cell": {"a": 4.718, "c": 11.618}, "sites": [["Y", "2d", "1/3", "2/3", 0.1701], ["Pd", "2c", 0, 0, 0.2665], ["Pd", "2d", "1/3", "2/3", 0.4246], ["Pd", "2d", "1/3", "2/3", 0.9181], ["In", "1a", 0, 0, 0], ["In", "1b", 0, 0, 0.5], ["In", "2d", "1/3", "2/3", 0.6671]], "relaxed_in": "r²SCAN", "starting_structure": "a calculated one from the Alexandria database"}, "ground_state": {"method": "r²SCAN", "program": "dft", "energy_above_hull_meV_per_atom": 23, "magnetic_order": "none"}, "notes_on_the_results": {"notes": ["The gradients are for atoms at rest. Vzz is the tensor's principal value of largest size, in 10²¹ V/m², and η its asymmetry. C_Q is the size of eQVzz/h, for ¹¹⁵In, which has spin 9/2 and Q = +772 mb (Stone, IAEA, INDC(NDS)-0833, 2021). A site's number counts its element's sites in the structure's order. None is given as a value, since a gradient at In didn't settle.", "At In1, Vzz = +4.25 along c (towards a neighbouring Pd) and η = 0, so ¹¹⁵In has C_Q = 79.3 MHz and its highest NQR line at 13.2 MHz.", "At In2, Vzz = −3.56 along c (towards a neighbouring Pd) and η = 0, so ¹¹⁵In has C_Q = 66.4 MHz and its highest NQR line at 11.1 MHz.", "The gradient at In3 didn't settle, since its Vzz of about +0.10 changes by 0.22 on a coarser mesh of k-points.", "By Löwdin's projections, In1's p orbital along the axis of Vzz holds 0.80 electrons, and the two across it 0.81 each on average; In2's p orbital along the axis of Vzz holds 0.73 electrons, and the two across it 0.72 each on average. These counts move charge from anions to cations, so they compare only between sites with like neighbours, and to about 0.03 electron. In our tests an imbalance of under 0.2 electron followed the gradient poorly.", "Vzz at other sites: Y −0.40, Pd1 −0.52, Pd2 +4.51, Pd3 −0.67. Vzz at Pd1 and Pd3 is unsure, since it changes much with the k-points.", "At another element's site that isn't called unsure, a coarser mesh of k-points may change the gradient by up to a quarter, or by 0.04 × 10²¹ V/m² where it is small.", "The remaining notes are on the crystal's structure and ground state.", "The crystal lies 23 meV per atom above another structure of this formula, one built by analogy with a form of CePd₃In₂, in space group Pnma."]}, "run_times": {"this_property": ["r²SCAN single point with electric field gradients (12 atoms, 1,125 k-points): 17 s on 16 vCPUs (Intel Xeon).", "r²SCAN single point with electric field gradients (12 atoms, 540 k-points): 18 s on 4 vCPUs (AMD EPYC).", "r²SCAN single point (12 atoms, 540 k-points): 25 s on 4 vCPUs (AMD EPYC).", "Together these used 7.4 vCPU-minutes."]}}